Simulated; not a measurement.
{"formula": "Zr2N2S", "space_group": "P-3m1", "property": "band gap", "method": {"name": "HSE06, without phonons or spin–orbit coupling, but for the values that name the coupling", "program": "dft", "known_error": "In our tests on 150 semiconductors to which it gave 1 to 4 eV, HSE06 missed the measured gap by 0.3 eV on average, and was up to about 1 eV too narrow in ionic ones."}, "notes": ["The remaining notes are on the crystal's structure and ground state.", "A real form can lie above another if it is made at high pressure or temperature. DFT can also misrank two forms, as r²SCAN puts rutile above anatase, and hcp Co above bcc."], "values": {"band_gap_eV": 1.42, "gap_type": "indirect", "valence_top_at": "Γ", "conduction_bottom_at": "K", "least_direct_gap_eV": 2.61, "least_direct_gap_at": "K", "band_gap_with_spin_orbit_eV": 1.42}, "measured": ["Measured on Zr2SN2 (P63/mmc): optical gap 2.9 eV (film, nanostructure, 99 nm, ellipsometry)."], "structure": {"cell": {"a": 3.618, "c": 6.439}, "sites": [["Zr", "2d", "1/3", "2/3", 0.296], ["N", "2d", "1/3", "2/3", 0.6342], ["S", "1a", 0, 0, 0]], "relaxed_in": "r²SCAN", "starting_structure": "a measured one from the Crystallography Open Database"}, "ground_state": {"method": "r²SCAN", "program": "dft", "energy_above_hull_meV_per_atom": 11, "band_gap_eV": 0.89, "magnetic_order": "none"}, "notes_on_the_results": {"notes": ["Spin–orbit coupling doesn't change the gap in r²SCAN on this structure, and so is taken not to change HSE06's.", "The remaining notes are on the crystal's structure and ground state.", "The crystal lies 11 meV per atom above another structure of this formula, a measured one (COD 4124514) in space group P6_3/mmc."]}, "run_times": {"this_property": ["HSE06 single point (5 atoms, 243 k-points): 8 s on 16 vCPUs (AMD EPYC).", "r²SCAN+SOC single point with band energies (5 atoms, 196 k-points, with a search for the band edges over many further k-points): 4 s on 16 vCPUs (AMD EPYC).", "Together these used 3.2 vCPU-minutes.", "Of these, the runs added for a study of the band edges with spin–orbit coupling (methods run: r²SCAN+SOC) used 64 vCPU-seconds.", "A calculation may also rest on runs that weren't added for it."]}}